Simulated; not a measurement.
{"formula": "BaYb2CuO5", "space_group": "Pnma", "property": "the elastic constants, and the bulk, shear and Young's moduli", "method": {"name": "small strains, starting from the crystal as relaxed in BLYP", "program": "our DFT code", "run_in": "BLYP", "as_run": ["Our DFT code strained the relaxed crystal, in BLYP."], "in_general": "The cell is strained slightly along each independent direction, its atoms are relaxed, and the elastic constants are read from the stresses, in the ground state's own method and magnetic order. The moduli are Hill's means for a dense polycrystal at 0 K. They say how a perfect crystal gives at first, and nothing of when it yields or breaks. Our DFT code, VASP or ABINIT gives the forces and stresses, and our own scripts fit the constants to them. Outside our DFT code they also relax the atoms, and they correct VASP's stress for its cutoff.", "caveats": ["The ground state's runs didn't search the filling of the open d or f shell, so a state of lower energy, perhaps with a gap, may have been missed."]}, "notes": ["Our DFT code strained the relaxed crystal, in BLYP."], "caution": "Some of these results are doubtful; see the notes after them.", "structure": {"cell": {"a": 12.271, "b": 5.7, "c": 7.412}, "sites": [["Ba", "4c", 0.097, 0.25, 0.0606], ["Yb", "4c", 0.2165, 0.25, 0.6061], ["Yb", "4c", 0.4289, 0.25, 0.8892], ["Cu", "4c", 0.3377, 0.25, 0.2681], ["O", "4c", 0.4044, 0.25, 0.5861], ["O", "8d", 0.0721, 0.5089, 0.6537], ["O", "8d", 0.2325, 0.0073, 0.3482]], "relaxed_in": "BLYP", "starting_structure": "a measured one from the Crystallography Open Database"}, "values": {"bulk_modulus_in_GPa": null, "shear_modulus_in_GPa": null, "Young's_modulus_in_GPa": null}, "notes_on_the_results": {"notes": ["Stiffness: no reliable result. A strained cell lies 1.1 meV per atom lower than it would if its stress were linear in the strain, so the stresses give no reliable elastic constants. That can happen where a strain lets an open shell's orbitals or spins settle into another state, or where the crystal is near an instability.", "A linear fit to the stresses all the same gives, in GPa, C₁₁ = 154, C₁₂ = 53.0, C₁₃ = 56.8, C₂₂ = 229, C₂₃ = 48.6, C₃₃ = 114, C₄₄ = 41.1, C₅₅ = 65.4, C₆₆ = 28.4 (atoms relaxed under strains of about 2%, x along a and y in the plane of a and b). Hill's mean of those gives a bulk modulus of 87.5 GPa and a shear modulus of 46.3 GPa. These numbers may be far off, and don't count as results."]}, "run_times": {"this_calculation": ["Our DFT code, BLYP relaxation in a fixed cell for the elastic constants, with its SCF unconverged, 3 runs (36 atoms, 252 k-points, spin-polarised): 13 to 24 min each on 16 vCPUs (Intel Xeon), summing to 52 min.", "Our DFT code, BLYP relaxation in a fixed cell for the elastic constants, 7 runs (36 atoms, 252 k-points, spin-polarised): from 25 min (6 steps) to 80 min (7 steps) on 16 vCPUs, summing to 6.2 h.", "Our DFT code, BLYP single point for the elastic constants, with its SCF unconverged (36 atoms, 252 k-points, spin-polarised): 20 min on 16 vCPUs (Intel Xeon).", "Our DFT code, BLYP single point for the elastic constants (36 atoms, 252 k-points, spin-polarised): 6.1 min on 16 vCPUs (AMD EPYC).", "Together these used 121 vCPU-hours."]}}